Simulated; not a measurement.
{"formula": "Bi3O4Cl", "space_group": "C2/c", "property": "an insulator's band gap by Slater's half-occupation idea, a semilocal stand-in for GW", "method": {"name": "the DFT-1/2 method, starting from the crystal as relaxed in r²SCAN", "program": "VASP 6.6.1; Quantum ESPRESSO 7.5 for the free atoms' tabulated potentials", "run_in": "PBEsol-1/2", "in_general": "Ferreira, Marques and Teles's method (2008) adds to PBEsol the change in an atom's potential on losing half an electron, cut off to give the widest gap. It is self-consistent, without spin–orbit coupling. Against Tran and Blaha's measured gaps (2017), ours average 0.3 eV too wide for 32 semiconductors (at worst 1.0), and too narrow for five wide-gap oxides (0.5), seven wide-gap halides (1.0), and copper(I) oxide and halides (0.9). Quantum ESPRESSO's atomic code gives that change in the potential, and VASP the levels. Our own scripts trim the change, add it to the PAW data, choose the shells and radii, and find the band edges.", "caveats": ["Its base functional and its rule for d shells were kept here partly because the alternatives overshot measured gaps further, and this crystal may have been among those compared."]}, "structure": {"cell": {"a": 19.452, "b": 5.692, "c": 5.73, "beta": 105.69}, "sites": [["Bi", "4e", 0, 0.704, 0.25], ["Bi", "8f", 0.1455, 0.2051, 0.4365], ["O", "8f", 0.0648, 0.4312, 0.4829], ["O", "8f", 0.0927, 0.039, 0.1082], ["Cl", "4c", 0.25, 0.25, 0]], "relaxed_in": "r²SCAN", "starting_structure": "a measured one from the Crystallography Open Database"}, "values": {"band_gap_in_PBEsol-1/2_in_eV": 3.69, "excess_of_the_least_direct_gap_over_the_band_gap_in_PBEsol-1/2_in_eV": 0}, "notes_on_the_results": {"notes": ["Band gap in PBEsol-1/2, by VASP, on the structure that r²SCAN gave: 3.69 eV, direct, at the zone-boundary point k = (1, 0, 0). Here k is in the reciprocal axes of the conventional cell.", "In plain PBEsol, the valence top's projection on the atoms' orbitals is 67% O p and 22% Bi s. Bi 6s held at least a quarter of the top at a later stage, once another shell had been corrected. Half an electron was taken from each of O 2p and Bi 6s.", "The radii were scanned on a coarser k-mesh, where plain PBEsol gives a gap of 2.46 eV. Each shell was scanned with the other kept shells corrected. With O 2p's potential cut off at 1.16, 1.36 and 1.59 Å, the gap is 3.52, 3.69 and 3.57 eV, against 2.53 without it, so 1.37 Å was taken, at the peak of a curve through those. With Bi 6s's potential cut off at 0.84, 0.98 and 1.14 Å, the gap is 3.68, 3.69 and 3.68 eV, against 3.60 without it, so 0.97 Å was taken, at the peak of a curve through those.", "With the correction, the projection is 47% O p, 26% Bi s and 19% Cl p at the valence top, and 50% Bi p, 20% Bi s and 13% O s at the conduction bottom. Spin–orbit coupling, which is left out, would lower a bottom of Bi p and narrow the gap.", "Band gap in r²SCAN itself, by our DFT code in the ground state: 3.00 eV, indirect, from the zone-boundary point k = (0.5, 0.5, 0) to the zone-boundary point k = (1, 0, 0)."]}, "run_times": {"this_calculation": ["VASP, PBEsol-1/2 ground state and band-edge search, with the coarser runs that choose the correction (16 atoms, 36 k-points): 12 min on 16 vCPUs (AMD EPYC)."]}}